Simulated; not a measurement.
{"formula": "Sr2CoNbO6", "space_group": "Fm-3m", "property": "lattice thermal conductivity", "of": {"temperature_K": 300}, "method": {"name": "the phonons' Boltzmann equation with three-phonon, four-phonon and isotope scattering, and wave-like tunnelling between branches, on forces from r²SCAN+U", "program": "The DFT code, phono3py 4.13 and FourPhonon 1.3, with our own scripts for the force constants", "known_error": "In our test of r²SCAN near 300 K on 44 crystals that are bonded in three dimensions, it lay typically 13% above single crystals' measured values and 50% above polycrystals', and one in ten was off by a factor of 2."}, "notes": ["The crystal is taken as perfectly ordered, and any mixing of its elements on one kind of site, as in a solid solution, would usually lower the conductivity, and greatly if their masses differ widely.", "The conductivity is a mean over directions, for the perfect lattice as it is at 0 K, whether or not that survives to this temperature.", "The force constants were fitted to the forces in 52 randomly displaced supercells, with Born charges found by perturbation theory with r²SCAN+U.", "The strongest bonds set the cubic forces' share, which says little of a loosely held atom.", "The carriers' medians are weighted by the heat that each mode carries, and that of the free path needn't be the product of the other two. These medians follow whichever modes still carry the heat, so more scattering can raise them.", "Branches are counted from the lowest at each wavevector.", "The phonons' mesh has 729 wavevectors, and a listed mode's share of the heat is that of all its equivalent wavevectors together. The modes nearest Γ also stand for the longer waves that the mesh misses, so their shares, and those of the lowest frequencies, depend on the mesh. The four-phonon rates are sampled at random, so the lifetime and share of a mode that is scattered mostly that way can be far off.", "Tunnelling between branches is in the conductivity, and is left out of the shares of the heat and of the medians.", "Wavevectors q are in the reciprocal axes of the conventional cell.", "The remaining notes are on the crystal's structure and ground state.", "In a compound of low-spin Fe, Co or Ni without moments, the gap in r²SCAN+U can be too wide as well as too narrow."], "values": {"conductivity_W_per_m_K": 8.7, "isotopically_pure_conductivity_W_per_m_K": 8.8, "conductivity_in_100_nm_grains_W_per_m_K": 7.1, "frequency_below_which_heat_is_carried_in_100_nm_grains_cm-1": {"50%": 149, "90%": 373}, "percent_of_heat_by_the_lowest_three_branches_in_100_nm_grains": 30, "lattice_thermal_diffusivity_mm2_per_s": 3.2, "isochoric_heat_capacity_MJ_per_m3_K": 2.74, "heat_carriers": {"median_free_path_nm": 7.9, "median_speed_km_per_s": 3.8, "median_lifetime_ps": 2.3, "percent_of_heat_capacity_that_carries_half_the_heat": 4.4}, "frequency_below_which_heat_is_carried_cm-1": {"50%": 124, "90%": 353}, "percent_of_heat_by_frequency_cm-1": {"0 to 50": 12, "50 to 100": 27, "100 to 150": 20, "150 to 200": 18, "200 to 250": 7, "250 to 300": 4, "300 to 350": 3, "350 to 400": 5, "400 to 450": 2, "over 450": 4}, "percent_of_heat_by_branch": {"1": 12, "2": 14, "3": 12, "4": 10, "5": 2, "6": 6, "7 to 30": 44}, "modes_that_carry_the_most_heat": [{"branch": 3, "at": "q = (1/9, 1/9, 1/9)", "equivalent_wavevectors": 8, "frequency_cm-1": 59, "speed_km_per_s": 7.0, "lifetime_ps": 12, "percent_of_heat": 5.0}, {"branch": 4, "at": "q = (1/3, 1/9, 1/9)", "equivalent_wavevectors": 24, "frequency_cm-1": 109, "speed_km_per_s": 5.7, "lifetime_ps": 7.9, "percent_of_heat": 4.6}, {"branch": 1, "at": "q = (1/9, 1/9, 1/9)", "equivalent_wavevectors": 8, "frequency_cm-1": 36, "speed_km_per_s": 4.1, "lifetime_ps": 24, "percent_of_heat": 3.6}, {"branch": 2, "at": "q = (1/9, 1/9, 1/9)", "equivalent_wavevectors": 8, "frequency_cm-1": 36, "speed_km_per_s": 4.1, "lifetime_ps": 24, "percent_of_heat": 3.6}, {"branch": 4, "at": "q = (2/9, 0, 0)", "equivalent_wavevectors": 6, "frequency_cm-1": 70, "speed_km_per_s": 7.0, "lifetime_ps": 12, "percent_of_heat": 3.4}, {"branch": 3, "at": "q = (2/9, 2/9, 0)", "equivalent_wavevectors": 12, "frequency_cm-1": 94, "speed_km_per_s": 6.2, "lifetime_ps": 8.8, "percent_of_heat": 3.4}, {"branch": 1, "at": "q = (2/9, 0, 0)", "equivalent_wavevectors": 6, "frequency_cm-1": 40, "speed_km_per_s": 3.9, "lifetime_ps": 22, "percent_of_heat": 2.2}, {"branch": 2, "at": "q = (2/9, 0, 0)", "equivalent_wavevectors": 6, "frequency_cm-1": 40, "speed_km_per_s": 3.9, "lifetime_ps": 22, "percent_of_heat": 2.2}], "heat_capacity_weighted_anharmonic_linewidth_percent_of_frequency": 1.8, "cubic_forces_at_classical_thermal_displacements_percent_of_harmonic": 13, "four_phonon_percent_of_heat_carrying_phonons_scattering": 19, "tunnelling_percent_of_conductivity": 7}, "structure": {"cell": {"a": 7.771}, "sites": [["Sr", "8c", 0.25, 0.25, 0.25], ["Co", "4a", 0, 0, 0], ["Nb", "4b", 0.5, 0.5, 0.5], ["O", "24e", 0.2462, 0, 0]], "relaxed_in": "r²SCAN+U (U = 2.3 eV on Co)", "starting_structure": "a calculated one from the Alexandria database"}, "ground_state": {"method": "r²SCAN+U", "program": "dft", "energy_above_hull_meV_per_atom": 0, "magnetic_order": "none"}, "notes_on_the_results": {"notes": ["The conductivity would be 29% higher without four-phonon scattering, and 3% lower in the relaxation-time approximation.", "Our own correction for the longest sound waves, which phono3py's mesh samples poorly, gives 10% of the conductivity.", "The grains' walls are taken to scatter every phonon. The conductivity in grains includes 0.61 W/(m K) of tunnelling, which was calculated again with the walls' scattering added to the modes' widths.", "Tunnelling isn't calculated again for the mean values without four-phonon scattering and with one isotope of each element, but is held at 0.61 W/(m K).", "By the fitted force constants, the lowest optical mode at Γ is 54 cm⁻¹, with 100% of its kinetic energy on O; and the lowest mode of the waves that double the cell, at X, is 93 cm⁻¹, moving the atoms mostly across the wavevector, with 100% of its kinetic energy on O. A mode can be low because its atoms are heavy, so these shares needn't show which atom is held most loosely. But a separate calculation by frozen waves gave 43 cm⁻¹ for the lowest optical mode at Γ. So at least one of the two calculations is off there, and the conductivity may be too.", "A separate calculation of its harmonic spectrum, by frozen waves, found no imaginary mode at its own wavevectors."]}, "run_times": {"this_property": ["Drawing of randomly displaced supercells: 1 s on 4 vCPUs (AMD EPYC).", "r²SCAN+U single point, 54 runs: from 11 s (30 atoms, 12 k-points) to 39 s (50 atoms, 9 k-points) on 4 vCPUs (AMD EPYC), summing to 20 min.", "r²SCAN+U single point, 2 runs (50 atoms, 12 k-points): 13 s each on 16 vCPUs (AMD EPYC).", "r²SCAN+U DFPT permittivity and Born charges with their ground state (10 atoms, 5×5×5 k-mesh, further k-points of its own for the field's response): 46 s on 4 vCPUs (AMD EPYC).", "phono3py and FourPhonon, phonon Boltzmann transport with three-phonon scattering and randomly sampled four-phonon processes, after a fit of force constants to given forces (10 atoms, 729 three-phonon q-points): 48 s on 16 vCPUs (AMD EPYC).", "Together these used 1.7 vCPU-hours."]}}